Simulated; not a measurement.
{"series": "the step X• + H₂ → X–H + H (X is the site's own atom), at the dangling bonds in a stack of SiO₂ on relaxed Si₀.₅Ge₀.₅(001)", "what_changes": "the site", "about": "These values are gathered from the members' own records, and the series may have further members that aren't given here. A pair of members is compared in the methods that have both. The methods disagree on it if two put it in opposite orders, each by more than any stated margin, and it's otherwise too close to tell if one is within that margin. Signs are counted likewise. A percentage is null where the mean size is within the margin. Agreement between methods doesn't show that they're right.", "quantities": [{"quantity": "the barrier from the start, in eV", "methods_and_checks": ["Plane-wave PAW DFT, with waves that fade out about a cutoff of 510 eV and end at 561, the one k-point (¼, ¼, ¼) and 0.01 eV of Gaussian smearing. A learned potential proposed each route, and r²SCAN and HSE06 each relaxed its ends and its elastic band, unless a member's note says otherwise. The other hybrids are single points on HSE06's path, and the other functionals on r²SCAN's. Each member has its own lowest route, so the partner atoms can differ, as well as what the series changes. A route has a start and an end. Each is this route's own local minimum, with the reactants or the products side by side, and their lowest form can lie well under it. A site alone was relaxed once from the clean stack's structure, with no search for lower forms. Against 10 measured activation energies of H₂'s reaction with dangling bonds and of the H's loss, with zero-point terms, HSE06 was 0.35 eV off on average (16% of their size). That missed our marks, but beat predicting no change between like cases. The others' mean misses were: HISS 0.36 eV (17%), r²SCAN 0.39 eV (18%). At the Si and Ge of a channel, its barriers counted from H₂ in the gas were on average 0.33 eV too low (21%), and its energies to free an H atom 0.48 eV too high (18%). Some of the measured barriers count from H₂ dissolved in the oxide, which could move that first error by 0.1 eV (6%) either way. Those are all in Si, SiGe, SiC or SiO₂, and no other material's, passivant's or step's energy was checked."], "members": [{"member": "a dangling bond on Ge, backed by two Si and one Ge, at H106, 0.9 Å into the Si₀.₅Ge₀.₅ from interface 1, relaxed Si₀.₅Ge₀.₅(001) under SiO₂", "note": "In HSE06 and r²SCAN the H that is given off ends bonded to Si105, and not as a free atom.", "HSE06": 1.39, "HISS": 1.35, "LC-ωPBE": 1.31, "r²SCAN": 1.37, "r²SCAN+rVV10": 1.36, "RPBE": 1.59}, {"member": "a dangling bond on Ge, backed by two Si and one Ge, at H107, 1.4 Å into the Si₀.₅Ge₀.₅ from interface 1, relaxed Si₀.₅Ge₀.₅(001) under SiO₂", "note": "In HSE06 and r²SCAN the H that is given off ends bonded to Si92, and not as a free atom. In HSE06 the program warned that an end may lie above its minimum, which would make the barrier from it too low.", "HSE06": 1.36, "HISS": 1.36, "LC-ωPBE": 1.26, "r²SCAN": 1.32, "r²SCAN+rVV10": 1.31, "RPBE": 1.45}, {"member": "a dangling bond on Ge, backed by two Si and one Ge, at H109, 0.5 Å into the Si₀.₅Ge₀.₅ from interface 2, relaxed Si₀.₅Ge₀.₅(001) under SiO₂", "note": "In HSE06 and r²SCAN the H that is given off ends bonded to Si10, and not as a free atom. In r²SCAN another route's start, with the reactants placed otherwise, lies 0.71 eV under this one's, so the barrier from there is that much higher.", "HSE06": 0.32, "HISS": 0.44, "LC-ωPBE": 0.57, "r²SCAN": 0.22, "r²SCAN+rVV10": 0.22, "RPBE": 0.2}, {"member": "a dangling bond on Ge, backed by two Si and one Ge, at H112, 0.5 Å into the Si₀.₅Ge₀.₅ from interface 2, relaxed Si₀.₅Ge₀.₅(001) under SiO₂", "note": "In HSE06 and r²SCAN the H that is given off ends bonded to Si15, and not as a free atom. In r²SCAN the path passes a well of at least 0.54 eV, so it is more than one step, and only one of its tops was climbed.", "HSE06": 1.47, "HISS": 1.4, "LC-ωPBE": 1.36, "r²SCAN": 1.48, "r²SCAN+rVV10": 1.47, "RPBE": 1.75}], "agreement": {"margin": 0.05, "all methods": {"on_each_member's_sign": {"agree": 4, "disagree": 0}, "on_each_pair's_order": {"agree": 3, "disagree": 0, "too_close_to_tell": 3}}, "HISS against HSE06": {"on_each_member's_sign": {"agree": 4, "disagree": 0}, "on_each_pair's_order": {"agree": 3, "disagree": 0, "too_close_to_tell": 3}, "mean_difference": 0.0025, "mean_absolute_difference_as_percent_of_the_mean_size": 5.1, "mean_absolute_difference_in_changes_between_members_as_percent_of_their_mean_size": 17.5}, "LC-ωPBE against HSE06": {"on_each_member's_sign": {"agree": 4, "disagree": 0}, "on_each_pair's_order": {"agree": 4, "disagree": 0, "too_close_to_tell": 2}, "mean_difference": -0.01, "mean_absolute_difference_as_percent_of_the_mean_size": 11.9, "mean_absolute_difference_in_changes_between_members_as_percent_of_their_mean_size": 31.6}, "r²SCAN against HSE06": {"on_each_member's_sign": {"agree": 4, "disagree": 0}, "on_each_pair's_order": {"agree": 5, "disagree": 0, "too_close_to_tell": 1}, "mean_difference": -0.0375, "mean_absolute_difference_as_percent_of_the_mean_size": 3.7, "mean_absolute_difference_in_changes_between_members_as_percent_of_their_mean_size": 10.1}, "r²SCAN+rVV10 against HSE06": {"on_each_member's_sign": {"agree": 4, "disagree": 0}, "on_each_pair's_order": {"agree": 5, "disagree": 0, "too_close_to_tell": 1}, "mean_difference": -0.045, "mean_absolute_difference_as_percent_of_the_mean_size": 4.0, "mean_absolute_difference_in_changes_between_members_as_percent_of_their_mean_size": 9.2}, "RPBE against HSE06": {"on_each_member's_sign": {"agree": 4, "disagree": 0}, "on_each_pair's_order": {"agree": 5, "disagree": 0, "too_close_to_tell": 1}, "mean_difference": 0.113, "mean_absolute_difference_as_percent_of_the_mean_size": 15.2, "mean_absolute_difference_in_changes_between_members_as_percent_of_their_mean_size": 37.6}}}, {"quantity": "the reverse barrier, in eV", "methods_and_checks": ["Plane-wave PAW DFT, with waves that fade out about a cutoff of 510 eV and end at 561, the one k-point (¼, ¼, ¼) and 0.01 eV of Gaussian smearing. A learned potential proposed each route, and r²SCAN and HSE06 each relaxed its ends and its elastic band, unless a member's note says otherwise. The other hybrids are single points on HSE06's path, and the other functionals on r²SCAN's. Each member has its own lowest route, so the partner atoms can differ, as well as what the series changes. A route has a start and an end. Each is this route's own local minimum, with the reactants or the products side by side, and their lowest form can lie well under it. A site alone was relaxed once from the clean stack's structure, with no search for lower forms. Against 10 measured activation energies of H₂'s reaction with dangling bonds and of the H's loss, with zero-point terms, HSE06 was 0.35 eV off on average (16% of their size). That missed our marks, but beat predicting no change between like cases. The others' mean misses were: HISS 0.36 eV (17%), r²SCAN 0.39 eV (18%). At the Si and Ge of a channel, its barriers counted from H₂ in the gas were on average 0.33 eV too low (21%), and its energies to free an H atom 0.48 eV too high (18%). Some of the measured barriers count from H₂ dissolved in the oxide, which could move that first error by 0.1 eV (6%) either way. Those are all in Si, SiGe, SiC or SiO₂, and no other material's, passivant's or step's energy was checked."], "members": [{"member": "a dangling bond on Ge, backed by two Si and one Ge, at H106, 0.9 Å into the Si₀.₅Ge₀.₅ from interface 1, relaxed Si₀.₅Ge₀.₅(001) under SiO₂", "note": "In HSE06 and r²SCAN the H that is given off ends bonded to Si105, and not as a free atom.", "HSE06": 1.23, "HISS": 1.26, "LC-ωPBE": 1.25, "r²SCAN": 1.2, "r²SCAN+rVV10": 1.17, "RPBE": 1.21}, {"member": "a dangling bond on Ge, backed by two Si and one Ge, at H107, 1.4 Å into the Si₀.₅Ge₀.₅ from interface 1, relaxed Si₀.₅Ge₀.₅(001) under SiO₂", "note": "In HSE06 and r²SCAN the H that is given off ends bonded to Si92, and not as a free atom. In HSE06 the program warned that an end may lie above its minimum, which would make the barrier from it too low.", "HSE06": 0.95, "HISS": 0.96, "LC-ωPBE": 0.93, "r²SCAN": 0.93, "r²SCAN+rVV10": 0.91, "RPBE": 0.98}, {"member": "a dangling bond on Ge, backed by two Si and one Ge, at H109, 0.5 Å into the Si₀.₅Ge₀.₅ from interface 2, relaxed Si₀.₅Ge₀.₅(001) under SiO₂", "note": "In HSE06 and r²SCAN the H that is given off ends bonded to Si10, and not as a free atom. In r²SCAN another route's start, with the reactants placed otherwise, lies 0.71 eV under this one's, so the barrier from there is that much higher.", "HSE06": 1.02, "HISS": 1.25, "LC-ωPBE": 1.48, "r²SCAN": 0.93, "r²SCAN+rVV10": 0.92, "RPBE": 0.75}], "agreement": {"margin": 0.05, "all methods": {"on_each_member's_sign": {"agree": 3, "disagree": 0}, "on_each_pair's_order": {"agree": 1, "disagree": 2}}, "HISS against HSE06": {"on_each_member's_sign": {"agree": 3, "disagree": 0}, "on_each_pair's_order": {"agree": 2, "disagree": 0, "too_close_to_tell": 1}, "mean_difference": 0.09, "mean_absolute_difference_as_percent_of_the_mean_size": 8.4, "mean_absolute_difference_in_changes_between_members_as_percent_of_their_mean_size": 78.6}, "LC-ωPBE against HSE06": {"on_each_member's_sign": {"agree": 3, "disagree": 0}, "on_each_pair's_order": {"agree": 2, "disagree": 1}, "mean_difference": 0.153, "mean_absolute_difference_as_percent_of_the_mean_size": 15.6, "mean_absolute_difference_in_changes_between_members_as_percent_of_their_mean_size": 171.4}, "r²SCAN against HSE06": {"on_each_member's_sign": {"agree": 3, "disagree": 0}, "on_each_pair's_order": {"agree": 2, "disagree": 0, "too_close_to_tell": 1}, "mean_difference": -0.0467, "mean_absolute_difference_as_percent_of_the_mean_size": 4.4, "mean_absolute_difference_in_changes_between_members_as_percent_of_their_mean_size": 25.0}, "r²SCAN+rVV10 against HSE06": {"on_each_member's_sign": {"agree": 3, "disagree": 0}, "on_each_pair's_order": {"agree": 2, "disagree": 0, "too_close_to_tell": 1}, "mean_difference": -0.0667, "mean_absolute_difference_as_percent_of_the_mean_size": 6.2, "mean_absolute_difference_in_changes_between_members_as_percent_of_their_mean_size": 21.4}, "RPBE against HSE06": {"on_each_member's_sign": {"agree": 3, "disagree": 0}, "on_each_pair's_order": {"agree": 2, "disagree": 1}, "mean_difference": -0.0867, "mean_absolute_difference_as_percent_of_the_mean_size": 10.0, "mean_absolute_difference_in_changes_between_members_as_percent_of_their_mean_size": 107.1}}}, {"quantity": "the reaction energy, in eV", "methods_and_checks": ["Plane-wave PAW DFT, with waves that fade out about a cutoff of 510 eV and end at 561, the one k-point (¼, ¼, ¼) and 0.01 eV of Gaussian smearing. A learned potential proposed each route, and r²SCAN and HSE06 each relaxed its ends and its elastic band, unless a member's note says otherwise. The other hybrids are single points on HSE06's path, and the other functionals on r²SCAN's. Each member has its own lowest route, so the partner atoms can differ, as well as what the series changes. A route has a start and an end. Each is this route's own local minimum, with the reactants or the products side by side, and their lowest form can lie well under it. A site alone was relaxed once from the clean stack's structure, with no search for lower forms. Against 10 measured activation energies of H₂'s reaction with dangling bonds and of the H's loss, with zero-point terms, HSE06 was 0.35 eV off on average (16% of their size). That missed our marks, but beat predicting no change between like cases. The others' mean misses were: HISS 0.36 eV (17%), r²SCAN 0.39 eV (18%). At the Si and Ge of a channel, its barriers counted from H₂ in the gas were on average 0.33 eV too low (21%), and its energies to free an H atom 0.48 eV too high (18%). Some of the measured barriers count from H₂ dissolved in the oxide, which could move that first error by 0.1 eV (6%) either way. Those are all in Si, SiGe, SiC or SiO₂, and no other material's, passivant's or step's energy was checked."], "members": [{"member": "a dangling bond on Ge, backed by two Si and one Ge, at H106, 0.9 Å into the Si₀.₅Ge₀.₅ from interface 1, relaxed Si₀.₅Ge₀.₅(001) under SiO₂", "note": "In HSE06 and r²SCAN the H that is given off ends bonded to Si105, and not as a free atom.", "HSE06": 0.16, "HISS": 0.09, "LC-ωPBE": 0.05, "r²SCAN": 0.17, "r²SCAN+rVV10": 0.18, "RPBE": 0.38}, {"member": "a dangling bond on Ge, backed by two Si and one Ge, at H107, 1.4 Å into the Si₀.₅Ge₀.₅ from interface 1, relaxed Si₀.₅Ge₀.₅(001) under SiO₂", "note": "In HSE06 and r²SCAN the H that is given off ends bonded to Si92, and not as a free atom. In HSE06 the program warned that an end may lie above its minimum, which would make the barrier from it too low.", "HSE06": 0.42, "HISS": 0.4, "LC-ωPBE": 0.33, "r²SCAN": 0.39, "r²SCAN+rVV10": 0.4, "RPBE": 0.47}, {"member": "a dangling bond on Ge, backed by two Si and one Ge, at H109, 0.5 Å into the Si₀.₅Ge₀.₅ from interface 2, relaxed Si₀.₅Ge₀.₅(001) under SiO₂", "note": "In HSE06 and r²SCAN the H that is given off ends bonded to Si10, and not as a free atom. In r²SCAN another route's start, with the reactants placed otherwise, lies 0.71 eV under this one's, so the barrier from there is that much higher.", "HSE06": -0.69, "HISS": -0.81, "LC-ωPBE": -0.91, "r²SCAN": -0.71, "r²SCAN+rVV10": -0.7, "RPBE": -0.55}], "agreement": {"margin": 0.05, "all methods": {"on_each_member's_sign": {"agree": 2, "disagree": 0, "too_close_to_tell": 1}, "on_each_pair's_order": {"agree": 3, "disagree": 0}}, "HISS against HSE06": {"on_each_member's_sign": {"agree": 3, "disagree": 0}, "on_each_pair's_order": {"agree": 3, "disagree": 0}, "mean_difference": -0.07, "mean_absolute_difference_as_percent_of_the_mean_size": 16.5, "mean_absolute_difference_in_changes_between_members_as_percent_of_their_mean_size": 9.0}, "LC-ωPBE against HSE06": {"on_each_member's_sign": {"agree": 2, "disagree": 0, "too_close_to_tell": 1}, "on_each_pair's_order": {"agree": 3, "disagree": 0}, "mean_difference": -0.14, "mean_absolute_difference_as_percent_of_the_mean_size": 33.1, "mean_absolute_difference_in_changes_between_members_as_percent_of_their_mean_size": 11.7}, "r²SCAN against HSE06": {"on_each_member's_sign": {"agree": 3, "disagree": 0}, "on_each_pair's_order": {"agree": 3, "disagree": 0}, "mean_difference": -0.0133, "mean_absolute_difference_as_percent_of_the_mean_size": 4.7, "mean_absolute_difference_in_changes_between_members_as_percent_of_their_mean_size": 3.6}, "r²SCAN+rVV10 against HSE06": {"on_each_member's_sign": {"agree": 3, "disagree": 0}, "on_each_pair's_order": {"agree": 3, "disagree": 0}, "mean_difference": -0.00333, "mean_absolute_difference_as_percent_of_the_mean_size": 3.9, "mean_absolute_difference_in_changes_between_members_as_percent_of_their_mean_size": 3.6}, "RPBE against HSE06": {"on_each_member's_sign": {"agree": 3, "disagree": 0}, "on_each_pair's_order": {"agree": 3, "disagree": 0}, "mean_difference": 0.137, "mean_absolute_difference_as_percent_of_the_mean_size": 32.3, "mean_absolute_difference_in_changes_between_members_as_percent_of_their_mean_size": 15.3}}}, {"quantity": "the top's height over the separated reactants, with the site neutral, any molecule in the gas and any carrier at the band edge of Si₀.₅Ge₀.₅, in eV", "methods_and_checks": ["Plane-wave PAW DFT, with waves that fade out about a cutoff of 510 eV and end at 561, the one k-point (¼, ¼, ¼) and 0.01 eV of Gaussian smearing. A learned potential proposed each route, and r²SCAN and HSE06 each relaxed its ends and its elastic band, unless a member's note says otherwise. The other hybrids are single points on HSE06's path, and the other functionals on r²SCAN's. Each member has its own lowest route, so the partner atoms can differ, as well as what the series changes. A route has a start and an end. Each is this route's own local minimum, with the reactants or the products side by side, and their lowest form can lie well under it. A site alone was relaxed once from the clean stack's structure, with no search for lower forms. Against 10 measured activation energies of H₂'s reaction with dangling bonds and of the H's loss, with zero-point terms, HSE06 was 0.35 eV off on average (16% of their size). That missed our marks, but beat predicting no change between like cases. The others' mean misses were: HISS 0.36 eV (17%), r²SCAN 0.39 eV (18%). At the Si and Ge of a channel, its barriers counted from H₂ in the gas were on average 0.33 eV too low (21%), and its energies to free an H atom 0.48 eV too high (18%). Some of the measured barriers count from H₂ dissolved in the oxide, which could move that first error by 0.1 eV (6%) either way. Those are all in Si, SiGe, SiC or SiO₂, and no other material's, passivant's or step's energy was checked."], "members": [{"member": "a dangling bond on Ge, backed by two Si and one Ge, at H106, 0.9 Å into the Si₀.₅Ge₀.₅ from interface 1, relaxed Si₀.₅Ge₀.₅(001) under SiO₂", "note": "In HSE06 and r²SCAN the H that is given off ends bonded to Si105, and not as a free atom.", "HSE06": 1.45, "HISS": 1.38, "LC-ωPBE": 1.36, "r²SCAN": 1.37, "r²SCAN+rVV10": 1.26, "RPBE": 1.79}, {"member": "a dangling bond on Ge, backed by two Si and one Ge, at H107, 1.4 Å into the Si₀.₅Ge₀.₅ from interface 1, relaxed Si₀.₅Ge₀.₅(001) under SiO₂", "note": "In HSE06 and r²SCAN the H that is given off ends bonded to Si92, and not as a free atom. In HSE06 the program warned that an end may lie above its minimum, which would make the barrier from it too low.", "HSE06": 1.62, "HISS": 1.55, "LC-ωPBE": 1.51, "r²SCAN": 1.51, "r²SCAN+rVV10": 1.4, "RPBE": 1.99}, {"member": "a dangling bond on Ge, backed by two Si and one Ge, at H109, 0.5 Å into the Si₀.₅Ge₀.₅ from interface 2, relaxed Si₀.₅Ge₀.₅(001) under SiO₂", "note": "In HSE06 and r²SCAN the H that is given off ends bonded to Si10, and not as a free atom. In r²SCAN another route's start, with the reactants placed otherwise, lies 0.71 eV under this one's, so the barrier from there is that much higher.", "HSE06": 1.07, "HISS": 1.18, "LC-ωPBE": 1.36, "r²SCAN": 0.93, "r²SCAN+rVV10": 0.84, "RPBE": 1.2}, {"member": "a dangling bond on Ge, backed by two Si and one Ge, at H112, 0.5 Å into the Si₀.₅Ge₀.₅ from interface 2, relaxed Si₀.₅Ge₀.₅(001) under SiO₂", "note": "In HSE06 and r²SCAN the H that is given off ends bonded to Si15, and not as a free atom. In r²SCAN the path passes a well of at least 0.54 eV, so it is more than one step, and only one of its tops was climbed.", "HSE06": 1.49, "HISS": 1.39, "LC-ωPBE": 1.38, "r²SCAN": 1.45, "r²SCAN+rVV10": 1.36, "RPBE": 1.85}], "agreement": {"margin": 0.05, "all methods": {"on_each_member's_sign": {"agree": 4, "disagree": 0}, "on_each_pair's_order": {"agree": 2, "disagree": 0, "too_close_to_tell": 4}}, "HISS against HSE06": {"on_each_member's_sign": {"agree": 4, "disagree": 0}, "on_each_pair's_order": {"agree": 5, "disagree": 0, "too_close_to_tell": 1}, "mean_difference": -0.0325, "mean_absolute_difference_as_percent_of_the_mean_size": 6.2, "mean_absolute_difference_in_changes_between_members_as_percent_of_their_mean_size": 37.3}, "LC-ωPBE against HSE06": {"on_each_member's_sign": {"agree": 4, "disagree": 0}, "on_each_pair's_order": {"agree": 3, "disagree": 0, "too_close_to_tell": 3}, "mean_difference": -0.005, "mean_absolute_difference_as_percent_of_the_mean_size": 10.7, "mean_absolute_difference_in_changes_between_members_as_percent_of_their_mean_size": 72.2}, "r²SCAN against HSE06": {"on_each_member's_sign": {"agree": 4, "disagree": 0}, "on_each_pair's_order": {"agree": 5, "disagree": 0, "too_close_to_tell": 1}, "mean_difference": -0.0925, "mean_absolute_difference_as_percent_of_the_mean_size": 6.6, "mean_absolute_difference_in_changes_between_members_as_percent_of_their_mean_size": 19.5}, "r²SCAN+rVV10 against HSE06": {"on_each_member's_sign": {"agree": 4, "disagree": 0}, "on_each_pair's_order": {"agree": 4, "disagree": 0, "too_close_to_tell": 2}, "mean_difference": -0.193, "mean_absolute_difference_as_percent_of_the_mean_size": 13.7, "mean_absolute_difference_in_changes_between_members_as_percent_of_their_mean_size": 19.5}, "RPBE against HSE06": {"on_each_member's_sign": {"agree": 4, "disagree": 0}, "on_each_pair's_order": {"agree": 5, "disagree": 0, "too_close_to_tell": 1}, "mean_difference": 0.3, "mean_absolute_difference_as_percent_of_the_mean_size": 21.3, "mean_absolute_difference_in_changes_between_members_as_percent_of_their_mean_size": 43.8}}}, {"quantity": "the reaction energy between the separated reactants and products, in eV", "methods_and_checks": ["Plane-wave PAW DFT, with waves that fade out about a cutoff of 510 eV and end at 561, the one k-point (¼, ¼, ¼) and 0.01 eV of Gaussian smearing. A learned potential proposed each route, and r²SCAN and HSE06 each relaxed its ends and its elastic band, unless a member's note says otherwise. The other hybrids are single points on HSE06's path, and the other functionals on r²SCAN's. Each member has its own lowest route, so the partner atoms can differ, as well as what the series changes. A route has a start and an end. Each is this route's own local minimum, with the reactants or the products side by side, and their lowest form can lie well under it. A site alone was relaxed once from the clean stack's structure, with no search for lower forms. Against 10 measured activation energies of H₂'s reaction with dangling bonds and of the H's loss, with zero-point terms, HSE06 was 0.35 eV off on average (16% of their size). That missed our marks, but beat predicting no change between like cases. The others' mean misses were: HISS 0.36 eV (17%), r²SCAN 0.39 eV (18%). At the Si and Ge of a channel, its barriers counted from H₂ in the gas were on average 0.33 eV too low (21%), and its energies to free an H atom 0.48 eV too high (18%). Some of the measured barriers count from H₂ dissolved in the oxide, which could move that first error by 0.1 eV (6%) either way. Those are all in Si, SiGe, SiC or SiO₂, and no other material's, passivant's or step's energy was checked."], "members": [{"member": "a dangling bond on Ge, backed by two Si and one Ge, at H106, 0.9 Å into the Si₀.₅Ge₀.₅ from interface 1, relaxed Si₀.₅Ge₀.₅(001) under SiO₂", "note": "In HSE06 and r²SCAN the H that is given off ends bonded to Si105, and not as a free atom.", "HSE06": 1.27, "HISS": 1.19, "LC-ωPBE": 1.12, "r²SCAN": 1.37, "r²SCAN+rVV10": 1.33, "RPBE": 1.5}, {"member": "a dangling bond on Ge, backed by two Si and one Ge, at H107, 1.4 Å into the Si₀.₅Ge₀.₅ from interface 1, relaxed Si₀.₅Ge₀.₅(001) under SiO₂", "note": "In HSE06 and r²SCAN the H that is given off ends bonded to Si92, and not as a free atom. In HSE06 the program warned that an end may lie above its minimum, which would make the barrier from it too low.", "HSE06": 1.49, "HISS": 1.38, "LC-ωPBE": 1.29, "r²SCAN": 1.58, "r²SCAN+rVV10": 1.54, "RPBE": 1.79}, {"member": "a dangling bond on Ge, backed by two Si and one Ge, at H109, 0.5 Å into the Si₀.₅Ge₀.₅ from interface 2, relaxed Si₀.₅Ge₀.₅(001) under SiO₂", "note": "In HSE06 and r²SCAN the H that is given off ends bonded to Si10, and not as a free atom. In r²SCAN another route's start, with the reactants placed otherwise, lies 0.71 eV under this one's, so the barrier from there is that much higher.", "HSE06": 1.24, "HISS": 1.16, "LC-ωPBE": 1.09, "r²SCAN": 1.35, "r²SCAN+rVV10": 1.31, "RPBE": 1.5}, {"member": "a dangling bond on Ge, backed by two Si and one Ge, at H112, 0.5 Å into the Si₀.₅Ge₀.₅ from interface 2, relaxed Si₀.₅Ge₀.₅(001) under SiO₂", "note": "In HSE06 and r²SCAN the H that is given off ends bonded to Si15, and not as a free atom. In r²SCAN the path passes a well of at least 0.54 eV, so it is more than one step, and only one of its tops was climbed.", "HSE06": 1.36, "HISS": 1.28, "LC-ωPBE": 1.21, "r²SCAN": 1.48, "r²SCAN+rVV10": 1.45, "RPBE": 1.62}], "agreement": {"margin": 0.05, "all methods": {"on_each_member's_sign": {"agree": 4, "disagree": 0}, "on_each_pair's_order": {"agree": 5, "disagree": 0, "too_close_to_tell": 1}}, "HISS against HSE06": {"on_each_member's_sign": {"agree": 4, "disagree": 0}, "on_each_pair's_order": {"agree": 5, "disagree": 0, "too_close_to_tell": 1}, "mean_difference": -0.0875, "mean_absolute_difference_as_percent_of_the_mean_size": 6.5, "mean_absolute_difference_in_changes_between_members_as_percent_of_their_mean_size": 10.7}, "LC-ωPBE against HSE06": {"on_each_member's_sign": {"agree": 4, "disagree": 0}, "on_each_pair's_order": {"agree": 5, "disagree": 0, "too_close_to_tell": 1}, "mean_difference": -0.162, "mean_absolute_difference_as_percent_of_the_mean_size": 12.1, "mean_absolute_difference_in_changes_between_members_as_percent_of_their_mean_size": 17.9}, "r²SCAN against HSE06": {"on_each_member's_sign": {"agree": 4, "disagree": 0}, "on_each_pair's_order": {"agree": 5, "disagree": 0, "too_close_to_tell": 1}, "mean_difference": 0.105, "mean_absolute_difference_as_percent_of_the_mean_size": 7.8, "mean_absolute_difference_in_changes_between_members_as_percent_of_their_mean_size": 11.9}, "r²SCAN+rVV10 against HSE06": {"on_each_member's_sign": {"agree": 4, "disagree": 0}, "on_each_pair's_order": {"agree": 5, "disagree": 0, "too_close_to_tell": 1}, "mean_difference": 0.0675, "mean_absolute_difference_as_percent_of_the_mean_size": 5.0, "mean_absolute_difference_in_changes_between_members_as_percent_of_their_mean_size": 15.5}, "RPBE against HSE06": {"on_each_member's_sign": {"agree": 4, "disagree": 0}, "on_each_pair's_order": {"agree": 5, "disagree": 0, "too_close_to_tell": 1}, "mean_difference": 0.263, "mean_absolute_difference_as_percent_of_the_mean_size": 19.6, "mean_absolute_difference_in_changes_between_members_as_percent_of_their_mean_size": 25.0}}}]}